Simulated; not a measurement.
{"formula": "Ag6SeF12", "space_group": "R-3", "property": "band gap", "method": {"name": "HSE06, without phonons or spin–orbit coupling", "program": "dft", "known_error": "In our tests HSE06 and r²SCAN disagreed on which magnets are half-metals, as on Co₂MnSi and Co₂FeSi, and we have no test of one spin's gap against measurement."}, "notes": ["HSE06 exaggerates a metal's splitting of the spins, and can make a half-metal of one that really has no such gap, or no moments.", "The calculation keeps the crystal's symmetry, so it could miss a gap that needs orbitals or charges to order, or atoms to pair.", "The remaining notes are on the crystal's structure and ground state.", "Without a U, r²SCAN can turn an insulating oxide or halide with moments into a metal.", "r²SCAN can give a metal moments that are too large, or that the real one lacks, and can choose the wrong order."], "structure": {"cell": {"a": 10.117, "c": 9.658}, "sites": [["Ag", "18f", 0.0401, 0.2476, 0.6475], ["Se", "3a", 0, 0, 0], ["F", "18f", 0.0191, 0.2325, 0.3997], ["F", "18f", 0.0569, 0.1792, 0.8866]], "relaxed_in": "r²SCAN", "starting_structure": "a calculated one from the Open Quantum Materials Database"}, "values": {"band_gap_eV": 0.0, "gap_of_one_spin_eV": 4.08, "sizes_of_the_largest_moments_within_atomic_spheres_μB": {"Ag": 0.22}}, "ground_state": {"method": "r²SCAN", "program": "dft", "energy_above_hull_meV_per_atom": 32, "band_gap_eV": 0.0, "magnetic_order": "ferromagnetic"}, "notes_on_the_results": {"notes": ["It is a half-metal in HSE06: the majority spin has a gap of 4.08 eV, with the Fermi level about 0.9 eV above the gap's lower edge.", "In r²SCAN it is a half-metal too.", "The remaining notes are on the crystal's structure and ground state.", "The ground state's Fermi level lies about 0.3 eV below a gap of about 2.1 eV, with 2 holes between them for every 19 atoms."]}, "run_times": {"this_property": ["HSE06 single point with band energies (19 atoms, 54 k-points, bands at 9 k-points, spin-polarised): 11 min on 16 vCPUs (AMD EPYC).", "PBEsol+U single point (19 atoms, 3×3×3 k-mesh, spin-polarised): 19 s on 4 vCPUs (AMD EPYC).", "HSE06 single point (19 atoms, 54 k-points, spin-polarised): 2.9 min on 16 vCPUs (AMD EPYC).", "Together these used 3.8 vCPU-hours."]}}